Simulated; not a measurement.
{"formula": "TiH2I3", "space_group": "P6_3/mmc", "property": "magnetic ordering temperature, exchange couplings and magnons", "method": {"name": "r²SCAN+U+rVV10 (U = 1.4 eV on Ti) fit to collinear orders' energies, with a classical Monte Carlo", "program": "The DFT code and UppASD 6.0.2", "known_error": "On oxides and fluorides with a U it was mostly too low, and came within a quarter of the measured ordering temperature for 7 of 9 in our first test but only 1 of 11 in a second, where it gave 0.1 to 2 times the measured one, and it was far too high for a ferromagnetic iodide."}, "notes": ["These values belong to the calculated collinear order, which may well not be the real one, and another order would have others.", "The couplings are from the energies of collinear orders, with the relaxed crystal held. 10 runs were made, in cells of up to 24 atoms. The k-meshes have 18 to 36 points.", "The Curie–Weiss temperature is much rougher than an ordering temperature, and can have the wrong sign where couplings compete.", "A coupling's neighbours are the number of such pairs that an atom of its first site has, on average.", "With the same couplings, quantum spins S would have mean-field and Curie–Weiss temperatures (S + 1)/S times as large as these classical ones.", "With a U the couplings and magnons may still be too strong. Classical spins order too low, which can hide that in the temperature.", "The values leave out spin–orbit coupling.", "The remaining notes are on the crystal's structure and ground state.", "In our tests on five chlorides and bromides, the gap in r²SCAN with a U was up to 1.5 eV too narrow.", "r²SCAN+U+rVV10 can choose the wrong magnetic order, or give one to a crystal that really has none.", "A U can give moments to a compound with one d electron that really has none, as it does the metal SrVO₃, and VO₂, whose ions really pair."], "caution": "Some of these results are doubtful; see the notes after them.", "values": {"neel_temperature_K": null, "mean_field_temperature_K": 441, "curie_weiss_temperature_K": -477, "model_keeps_the_order": true, "magnon_bandwidth_meV": 219, "fastest_magnon_speed_km_per_s": 110, "mean_spins_with_what_they_induce_μB": {"Ti": 1.0}, "chief_couplings": [{"pair": "Ti–Ti", "distance_Å": 3.32, "neighbours": 2, "spins": "opposed", "J_meV": -59.3}, {"pair": "Ti–Ti", "distance_Å": 6.64, "neighbours": 2, "spins": "parallel", "J_meV": -2.3}]}, "structure": {"cell": {"a": 8.06, "c": 6.636}, "sites": [["Ti", "2a", 0, 0, 0], ["H", "4f", "1/3", "2/3", 0.1938], ["I", "6h", 0.8372, 0.6744, 0.25]], "relaxed_in": "r²SCAN+U+rVV10 (U = 1.4 eV on Ti)", "starting_structure": "a calculated one from the Alexandria database"}, "ground_state": {"method": "r²SCAN+U+rVV10", "program": "dft", "energy_above_hull_meV_per_atom": 32, "magnetic_order": "antiferromagnetic", "kind_of_order_is_decided_in_this_method": false}, "notes_on_the_results": {"notes": ["They are fitted to E = −Σ J e·e over pairs of unit vectors, so a positive J favours parallel spins. There are 3 couplings, out to 8.1 Å, which take in those of longer bonds. Of the couplings, 1 is too small to tell from none, and taken as none. The fit misses the energies by 0.22 meV per spin, where those energies span 120 meV per spin.", "All of one atom's couplings add up to: Ti +114 meV. In such a sum each counts as positive where it favours this order. In the model, parallel spins lie 119 meV per spin above this order, with the structure held.", "In the model this order is stable against every small turn, so no spiral, canting or other order lies lower.", "In a classical Monte Carlo (UppASD) it orders at 12 K, against 441 K in mean field. Its couplings of over a twentieth of the strongest join the spins only into chains. The Monte Carlo's figure then rests on what little holds the order together, and on the shape of the sample that was simulated, so it isn't given as a value. Whether and where the real crystal orders would also depend on quantum fluctuations and on the anisotropy, which is left out.", "The magnons are from linear spin-wave theory without anisotropy. The long waves' speed in the slowest direction couldn't be settled.", "The remaining notes are on the crystal's structure and ground state.", "The magnetic order is undecided, since the states that were compared may fill their orbitals differently."]}, "run_times": {"this_property": ["r²SCAN+U+rVV10 single point, 6 runs (24 atoms, spin-polarised): from 15 s (3×3×3 k-mesh) to 26 s (18 k-points) on 16 vCPUs, summing to 2.1 min.", "r²SCAN+U+rVV10 single point, 4 runs (spin-polarised): from 20 s (12 atoms, 36 k-points) to 39 s (24 atoms, 18 k-points) on 4 vCPUs (Intel Xeon), summing to 2.0 min.", "UppASD, classical Heisenberg Monte Carlo temperature scan with the model's ground state and spin waves (4 spins and 8 couplings per cell, supercells of some thousands of spins): 27 s on 16 vCPUs (AMD EPYC).", "Together these used 48 vCPU-minutes."]}}